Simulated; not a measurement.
{"material": "amorphous Sb₂₄Te₄₄Se₃₂", "nominal_atomic_percent": {"Sb": 24.0, "Se": 32.0, "Te": 44.0}, "how_its_cells_were_made": "A learned potential (a NEP) cooled 6 melts of about 100 atoms (starting temperature 1200 K) at 0.7 to 2.1 K/ps, under 0.3 GPa, and another, PET-MAD, annealed them. VASP, in r²SCAN+rVV10 without spin, then relaxed each glass's atoms and volume at 0 K. The melts were cooled under a load, which was chosen to bring six trial glasses near their measured densities. So fast a quench leaves more disorder than a real glass has, and the composition may really crystallise or unmix.", "cell": "Number 3 of 6. One cell's values scatter about the glass's.", "atoms_in_the_cell": {"Sb": 24, "Se": 32, "Te": 44}, "structure": {"method": "A learned potential's quench, last relaxed in r²SCAN+rVV10 by our DFT code.", "cubic_cell_side_angstrom": 14.962, "positions_angstrom": {"Sb": [[2.52, 13.92, 12.0], [13.38, 1.17, 6.46], [0.6, 2.41, 13.99], [7.96, 10.41, 5.26], [13.39, 12.31, 9.84], [14.42, 1.19, 2.59], [12.44, 13.17, 3.84], [7.69, 13.68, 0.14], [10.73, 10.48, 7.66], [8.1, 2.85, 9.98], [11.85, 3.51, 9.26], [11.98, 7.85, 0.86], [9.47, 14.27, 6.48], [4.93, 8.55, 3.59], [14.71, 0.66, 10.58], [1.36, 5.18, 2.32], [8.58, 1.62, 2.43], [11.5, 7.49, 11.08], [0.24, 5.39, 9.7], [6.15, 12.89, 8.82], [13.74, 5.88, 13.91], [6.87, 2.28, 14.01], [0.72, 6.71, 5.98], [11.09, 7.47, 5.73]], "Se": [[13.8, 3.24, 0.97], [11.36, 10.71, 10.21], [6.78, 7.48, 5.14], [8.81, 12.84, 8.53], [2.02, 5.21, 7.85], [7.42, 3.65, 1.22], [6.63, 10.49, 3.03], [8.41, 12.95, 4.56], [6.57, 0.03, 2.23], [3.04, 0.93, 4.22], [1.15, 7.17, 0.66], [2.66, 6.3, 4.29], [10.48, 9.53, 4.18], [14.68, 2.45, 8.73], [2.19, 1.54, 11.6], [9.49, 4.87, 9.16], [14.15, 12.23, 12.21], [11.93, 14.6, 9.78], [5.43, 7.12, 1.48], [9.49, 8.17, 7.79], [11.9, 5.14, 12.1], [12.04, 0.87, 3.91], [13.48, 1.9, 12.51], [11.27, 2.58, 6.89], [1.07, 4.83, 13.13], [4.93, 14.06, 13.04], [11.93, 13.28, 6.55], [12.91, 5.79, 8.46], [14.93, 13.54, 4.39], [8.37, 3.7, 12.41], [9.28, 0.75, 14.76], [2.21, 2.59, 5.72]], "Te": [[13.26, 10.37, 0.83], [4.03, 7.62, 10.75], [2.87, 13.48, 9.27], [10.11, 8.62, 13.45], [2.79, 1.71, 1.81], [3.83, 7.96, 13.61], [5.4, 10.68, 7.07], [13.16, 9.05, 7.02], [5.49, 3.93, 9.58], [5.78, 0.14, 7.11], [9.35, 8.06, 2.08], [13.93, 8.4, 12.39], [10.8, 14.96, 12.09], [8.79, 6.29, 14.63], [13.04, 14.3, 0.84], [6.55, 0.02, 11.24], [2.35, 10.51, 13.44], [8.7, 13.13, 12.04], [4.44, 4.19, 13.88], [4.13, 1.22, 9.11], [13.3, 6.95, 3.38], [9.66, 11.93, 1.23], [10.9, 4.4, 0.09], [0.54, 13.39, 0.07], [3.59, 11.89, 5.38], [11.49, 11.65, 14.05], [7.64, 9.59, 10.01], [0.7, 8.3, 10.09], [6.3, 9.16, 14.13], [5.91, 5.75, 7.24], [2.39, 8.48, 7.45], [1.46, 9.42, 1.96], [11.14, 4.35, 2.89], [4.16, 4.38, 1.65], [6.72, 7.01, 10.56], [14.81, 3.28, 5.01], [6.14, 10.9, 11.96], [8.79, 5.61, 3.85], [3.77, 11.98, 0.31], [14.71, 9.28, 4.28], [1.37, 10.98, 6.79], [1.82, 12.55, 2.47], [7.99, 3.0, 5.2], [5.35, 3.77, 5.39]]}}, "density": {"method": "The volume that VASP's r²SCAN+rVV10 gave after the learned potential's quench.", "known_error": "It was about 4% under the measured density in 32 chalcogenide glasses and films.", "g_per_cm3": 5.48}, "thermal_conductivity": {"method": "Calculated by the harmonic theory of Allen and Feldman, in r²SCAN+rVV10 without spin, by our plane-wave PAW DFT code. That relaxed the cell's atoms again at its volume, to 0.003 eV/Å, and found its force constants by perturbation theory, at 300 eV and Γ. They were interpolated to 4×4×4 wavevectors, with the long-ranged forces of the Born charges. A mode's diffusivity sums its couplings to the others by the heat flux, and we gave that sum's delta function a Gaussian's standard deviation of 0.29 meV, which is four spacings of the lower half of the modes. The modes have Bose–Einstein statistics, and the structure is frozen at every temperature. Anharmonicity, the long free paths of sound waves, any electrons' heat and a film's interfaces are left out.", "known_error": "It usually reads low, and it failed its check on changes. For about 35 chalcogenide glasses and films at room temperature, it gave a median of about 0.75 of the measured value, and 0.6 to 1.15 for eight in ten. Most bulk selenides read about 0.7, as did Ge₂Sb₂Te₅, the best-measured film, while one laboratory's films and two Te-rich glasses mostly read high. It followed the changes among bulk Ge–Ga–Se glasses, but among like tellurides it did worse than assuming none. Other temperatures are unchecked, and many such glasses soften or crystallise below 600 K.", "at_300_k_w_per_m_k": 0.158, "along_x_y_and_z_at_300_k_w_per_m_k": [0.152, 0.153, 0.169], "by_temperature_w_per_m_k": {"100 K": 0.147, "150 K": 0.154, "200 K": 0.156, "250 K": 0.157, "300 K": 0.158, "400 K": 0.159, "500 K": 0.159, "600 K": 0.159}}, "dielectric_response": {"method": "Perturbation theory in r²SCAN+rVV10 by our DFT code, on one shifted k-point, with the ions' part from the harmonic modes at Γ. One soft mode can dominate that part in a cell.", "known_error": "These weren't checked against measurements, and defect levels in a quenched cell's gap can inflate them. In 99 chalcogenide cells the electronic constant was a median 6% above that of a method in VASP, and the static one 9%. In this cell, the program warned that the k-points may be too few for this response.", "electronic_dielectric_constant": 15.7, "static_dielectric_constant": 40.7, "mean_born_charges_e": {"Sb": 3.42, "Se": -2.3, "Te": -0.19}}, "notes_on_the_results": {"remarks": ["1 of the 6 melts showed Bragg peaks at first, and ended amorphous only when cooled again, faster."]}, "run_times": ["r²SCAN+rVV10 relaxation, perturbation theory with a field and Allen–Feldman sums in our DFT code (100 atoms): 3,380 s on 16 vCPUs (AMD EPYC)."]}